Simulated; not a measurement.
{"formula": "Si2BAs", "space_group": "I-42d", "property": "spin–orbit splittings at the band edges", "method": {"name": "r²SCAN with spin–orbit coupling", "program": "dft", "known_error": "In our tests on 11 semiconductors with no atom heavier than tellurium, r²SCAN's split-off energies were typically 5% under the measured ones (in Carrier and Wei, arXiv:cond-mat/0403409), while its gaps are usually too narrow, and its spin splittings have had only one test against measurement (Sakano et al., arXiv:1205.3005)."}, "notes": ["The bands, and so the gap, were made self-consistent with spin–orbit coupling, with no atom moved."], "caution": "The crystal's structure or ground state is in some doubt; see the notes after the results.", "structure": {"cell": {"a": 5.085, "c": 10.044}, "sites": [["Si", "8d", 0.188, 0.25, 0.125], ["B", "4a", 0, 0, 0], ["As", "4b", 0, 0, 0.5]], "relaxed_in": "r²SCAN", "starting_structure": "a calculated one from the Alexandria database"}, "values": {"r²SCAN_gap_without_the_coupling_eV": 0.27, "r²SCAN_gap_with_the_coupling_eV": 0.22, "valence_top_at": "Γ", "conduction_bottom_at": "Γ", "valence_split_off_energy_eV": 0.14, "valence_spin_splitting_meV": 0, "valence_spin_splitting_coefficient_α_eV_Å": "under 0.05", "conduction_spin_splitting_meV": 0, "conduction_spin_splitting_coefficient_α_eV_Å": "under 0.05"}, "ground_state": {"method": "r²SCAN", "program": "dft", "energy_above_hull_meV_per_atom": 20, "magnetic_order": "none"}, "notes_on_the_results": {"notes": ["Without the coupling, the valence edge at Γ has three levels within 158 meV. With it, the second pair of levels there lies 59 meV lower than the first, and the third 236 meV lower. That fits one threefold level which the crystal field has split, with a split-off energy of 141 meV, though the levels' orbitals weren't examined.", "Without the coupling, the conduction edge isn't a threefold level that lies clear of the other bands, so it gets no split-off energy.", "Spins at the valence edge: the band's two branches lie within 1 meV of each other. Near Γ they have no splitting that is linear in k, or one with a coefficient under 0.05 eV Å.", "Spins at the conduction edge: the band's two branches lie within 1 meV of each other. Near Γ they have no splitting that is linear in k, or one with a coefficient under 0.05 eV Å.", "The remaining notes are on the crystal's structure and ground state.", "In r²SCAN, a gap as narrow as this crystal's is often half the real one, or less."]}, "run_times": {"this_property": ["r²SCAN+SOC single point with band energies (8 atoms, 128 k-points, with a search for the band edges over many further k-points): 26 s on 16 vCPUs (AMD EPYC)."]}}